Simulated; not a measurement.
{"formula": "BaY2Si2O7F2", "space_group": "P-1", "property": "point defect", "of": {"defect": "Al on Si's site", "site": ["Si", "2i", 0.2722, 0.9321, 0.218]}, "method": {"name": "r²SCAN supercell at one k-point, searched from several starting structures in PBEsol, corrected for its size, and set against HSE06's band edges", "program": "VASP 6.6.1, with our DFT code for the band edges and the permittivity, and pydefect 0.10.1 for the correction", "known_error": "Twenty-four acceptors' levels were 0.26 eV from measured ones on average, and mostly too deep, and localised holes were up to 0.8 eV too deep; formation energies were 0.5 eV off for Schottky and Frenkel pairs, nearly all in halides, and a like calculation of neutral oxygen vacancies was 0.8 eV off."}, "notes": ["Charges from +1 to −1 were calculated, in a supercell of 84 atoms whose images lie 10.0 Å apart. There, at one mean-value k-point, away from Γ, VASP relaxed nine defect structures with PBEsol, and then, with r²SCAN, the best at each charge that the defect held. A relaxation stops, often at its first step in the second functional, once it is predicted to gain under 4 meV more in the first or 8 meV in the second, and that gain is counted. One that runs out of steps may have up to 50 meV left. The size correction (after Kumagai and Oba) uses a static permittivity of 9.1 to 10.8 by axis. Of two sites it is on the one that is lowest at a charge of −1, by 0.05 eV in PBEsol. Its other charges were started only there, and on another site its levels may differ.", "The remaining notes are on the crystal's structure and ground state.", "The gap in r²SCAN is typically 20 to 30% too narrow, by our tests."], "caution": "Some of these results are doubtful; see the notes after them.", "structure": {"cell": {"a": 5.168, "b": 6.842, "c": 11.744, "alpha": 92.96, "beta": 102.14, "gamma": 111.48}, "sites": [["Ba", "2i", 0.094, 0.3803, 0.2497], ["Y", "2i", 0.1729, 0.2017, 0.624], ["Y", "2i", 0.3166, 0.1948, 0.9559], ["Si", "2i", 0.2722, 0.9321, 0.218], ["Si", "2i", 0.372, 0.7516, 0.5656], ["O", "2i", 0.0215, 0.2737, 0.7909], ["O", "2i", 0.1272, 0.8534, 0.5558], ["O", "2i", 0.1722, 0.0587, 0.1168], ["O", "2i", 0.2942, 0.554, 0.6399], ["O", "2i", 0.3171, 0.0689, 0.3476], ["O", "2i", 0.4253, 0.7027, 0.4395], ["O", "2i", 0.448, 0.1183, 0.7846], ["F", "2i", 0.2862, 0.8261, 0.9457], ["F", "2i", 0.346, 0.4817, 0.0705]], "relaxed_in": "r²SCAN", "starting_structure": "a measured one from the Crystallography Open Database"}, "values": {"host_band_gap_eV": 6.93, "stable_charges": [0, -1], "further_charges_may_be_stable": true, "transition_levels": [{"charges": "0/-1", "above_valence_band_eV": 1.45, "below_conduction_band_eV": 5.48, "kind": "hole localised at the defect"}], "formation_energy_with_fermi_level_at_valence_band_top_eV": {"0": 1.78, "-1": 3.23}, "formation_energy_with_fermi_level_in_mid_gap_eV": -0.24, "growth_for_these_energies": {"favours_the_defect": "most", "chemical_potentials_from_elements_at_0_K_eV": {"Al": -6.74, "Si": -7.3}, "in_equilibrium_with": ["O₂ gas at 1000 K and 1 bar", "solid Y₂SiO₅ from the Materials Project", "solid BaF₂ from the Materials Project", "solid Y₃Al₅O₁₂ from the Materials Project"]}, "unpaired_electrons": {"0": 1, "-1": 0}, "capture_of_a_carrier": {"charge_before": 0, "captures": "electron", "zero_phonon_line_eV": 5.48, "relaxation_energy_eV": 1.61, "mean_phonon_energy_meV": 60, "huang_rhys_factor": 27.0, "classical_barrier_to_nonradiative_capture_eV": 2.32, "emission_peak_if_radiative_eV": 3.87, "emission_width_at_300_K_eV": 0.81}}, "ground_state": {"method": "r²SCAN", "program": "our DFT code", "energy_above_hull_meV_per_atom": 0, "magnetic_order": "none"}, "notes_on_the_results": {"notes": ["Aligned by the mean electrostatic potential, HSE06's valence-band top lies 0.81 eV below r²SCAN's, and its conduction-band bottom 0.28 eV above r²SCAN's, whose gap is 5.84 eV with the supercell's settings. Unless it is said below, a deep level stays put while those edges move, so its depth changes by that edge's shift.", "At the level (0/−1) the hole is localised on a pair of O that were 2.64 Å apart. Its energy is taken from the orbital that it empties, in the distorted cell with that orbital filled, since r²SCAN would spread it out, and moves with the valence-band top from r²SCAN to HSE06. It isn't known whether the defect can turn positive, since no starting structure put a second hole into the first one's distortion.", "At a charge of −1, it has 4 O at 1.72 to 1.79 Å, where Si had 4 O at 1.61 to 1.67 Å. At a charge of 0 the defect has the localised hole. It is shared by two O, which close from 2.64 to 2.34 Å and hold 44% and 41% of its orbital.", "At a charge of 0 the defect can capture an electron from the conduction-band bottom, which frees 5.48 eV. The atoms then move, by 3.0 amu^½ Å in mass-weighted distance, and give 1.61 eV to phonons, so the emission peaks at 3.87 eV. Of that relaxation, 0.44 eV is the correction for the cell's size, mostly for the ions' polarisation beyond it. The motion and its forces are only those within the cell. By the forces that set off that motion, the phonons' mean energy is 60 meV, and so the Huang–Rhys factor is 27. That makes the band 0.73 eV wide at half its height in the cold, and 0.81 eV at 300 K. The two states' parabolas cross 2.3 eV up, which is the classical barrier to capture without light. Any error in HSE06's gap passes into these energies. Stiff modes rule the phonons' mean energy, so the Huang–Rhys factor is a lower bound. The electron is taken from its band's edge, though by this method it first traps itself in this crystal, by 0.59 eV, which would lower the zero-phonon line by as much. In our tests in GaN, this method's emission peaks were 0.15 to 0.9 eV too low.", "By this method a hole also traps itself in the perfect crystal, by 0.94 eV, so no more than the rest of its depth binds it to the defect.", "F₂ and O₂ are taken as no richer than at 1000 K and 1 bar, and all else is at 0 K. With the Fermi level less than 3.70 eV below the conduction-band bottom its energy is below zero, so it would form until it had pushed the Fermi level back.", "Only the nearest neighbours are listed, so longer bonds may be left out. HSE06 often makes so wide a gap too narrow, by a few tenths of an eV or, in the widest, by over 2 eV, so levels may lie further from one edge or both than is given, and one just inside the true gap may be missed. The edges' error also passes into the formation energies of charged states, and of those with a shallow or localised carrier."]}, "run_times": {"this_property": ["Our DFT code, r²SCAN single point (28 atoms, 30 k-points): 21 s on 4 vCPUs (Intel Xeon Platinum 8488C).", "Our DFT code, HSE06 single point with band energies (28 atoms, 18 k-points, bands at 1 k-point): 2.9 min on 16 vCPUs (AMD EPYC).", "Our DFT code, r²SCAN single point with band energies (28 atoms, 72 k-points, bands at 4 k-points): 14 s on 16 vCPUs (AMD EPYC).", "Our DFT code, r²SCAN DFPT Γ-point phonons, permittivity and Born charges with their ground state (28 atoms, 30 k-points, further k-points of its own for the field's response): 90 s on 16 vCPUs (AMD EPYC).", "pydefect, finite-size charge corrections, 13 runs: 2 to 3 s each on 4 vCPUs, summing to 28 s.", "Its runs, timed or not, include those on the perfect crystal, and any on an element, but not those behind its hull of competing phases."]}}